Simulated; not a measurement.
{"formula": "Nd(SO4)(OH)", "space_group": "P2_1/c", "property": "point defect", "of": {"defect": "interstitial O"}, "method": {"name": "r²SCAN supercell at one k-point, searched from several starting structures in PBEsol, corrected for its size, and set against HSE06's band edges", "program": "VASP 6.6.1, with our DFT code for the band edges and the permittivity, and pydefect 0.10.1 for the correction"}, "notes": ["Charges from +2 to −2 were calculated, in a supercell of 128 atoms whose images lie 9.6 Å apart. There, at one mean-value k-point, away from Γ, VASP relaxed 17 defect structures with PBEsol, and then, with r²SCAN, the best at each charge that the defect held. A relaxation stops, often at its first step in the second functional, once it is predicted to gain under 4 meV more in the first or 8 meV in the second, and that gain is counted. One that runs out of steps may have up to 50 meV left. The size correction (after Kumagai and Oba) uses a static permittivity of 7.7 to 10.5 by axis.", "Aligned by the mean electrostatic potential, HSE06's valence-band top lies 0.83 eV below r²SCAN's, and its conduction-band bottom 0.35 eV above r²SCAN's, whose gap is 6.21 eV with the supercell's settings. The 4f electrons of Nd are held in the core, so any band edge, level or trapping that they would bring is left out. Unless it is said below, a deep level stays put while those edges move, so its depth changes by that edge's shift.", "The remaining notes are on the crystal's structure and ground state.", "Nd is calculated as trivalent, with its 4f electrons held in the core, so their moment and levels are left out. Its PAW file is pslibrary's, regenerated with an added f projector that was set by agreement with VASP.", "The gap in r²SCAN is usually too narrow, but the 4f levels that are left out, above all Pr's and Tb's, can really lie inside a wide gap, and make the real one narrower still."], "caution": "Some of these results are doubtful; see the notes after them.", "values": {"host_band_gap_eV": 7.38, "stable_charges": [2, 1, 0, -2], "transition_levels": [{"charges": "+2/+1", "above_valence_band_eV": 1.06, "below_conduction_band_eV": 6.33}, {"charges": "+1/0", "above_valence_band_eV": 2.13, "below_conduction_band_eV": 5.26}, {"charges": "0/-2", "above_valence_band_eV": 3.35, "below_conduction_band_eV": 4.03}], "formation_energy_with_fermi_level_at_valence_band_top_eV": {"+2": 0.15, "+1": 1.21, "0": 3.33, "-1": 6.83, "-2": 10.04}, "formation_energy_with_fermi_level_in_mid_gap_eV": 2.66, "growth_for_these_energies": {"favours_the_defect": "most", "chemical_potentials_from_elements_at_0_K_eV": {"O": -1.1}, "in_equilibrium_with": ["O₂ gas at 1000 K and 1 bar"]}, "opposite_growth": {"chemical_potentials_from_elements_at_0_K_eV": {"O": -2.21}, "in_equilibrium_with": ["H₂ gas at 1000 K and 1 bar", "elemental S", "solid Nd₂O₂(SO₄) (structure by analogy)"], "adds_to_formation_energy_eV": 1.1}, "unpaired_electrons": {"+2": 2, "+1": 1, "0": 0, "-2": 0}}, "structure": {"cell": {"a": 4.491, "b": 12.491, "c": 7.043, "beta": 111.34}, "sites": [["Nd", "4e", 0.1642, 0.0644, 0.3019], ["H", "4e", 0.2101, 0.6543, 0.9742], ["S", "4e", 0.4052, 0.1455, 0.8869], ["O", "4e", 0.198, 0.0687, 0.9488], ["O", "4e", 0.2278, 0.2455, 0.8185], ["O", "4e", 0.2363, 0.5852, 0.0413], ["O", "4e", 0.3014, 0.6654, 0.4386], ["O", "4e", 0.4717, 0.0963, 0.7157]], "relaxed_in": "r²SCAN", "starting_structure": "a measured one from the Crystallography Open Database"}, "ground_state": {"method": "r²SCAN", "program": "our DFT code", "energy_above_hull_meV_per_atom": 0, "magnetic_order_without_4f_moments": "none"}, "notes_on_the_results": {"notes": ["The level (0/−2) takes more than one electron at once (negative U), and there the charge −1 lies 0.15 eV higher.", "At a charge of −2, it has 1 S at 1.46 Å and 1 H at 1.57 Å, and one S atom has moved 1.0 Å towards it. At a charge of 0, it has 1 O at 1.46 Å and 1 S at 1.58 Å, and one O atom has moved 0.9 Å away from it. At a charge of +1, with one unpaired electron and 93% of the atoms' spin on two O, it has 1 O at 1.33 Å, and one H atom has moved 1.5 Å away from it. At a charge of +2, with two unpaired electrons and 86% of the atoms' spin on two O, it has 1 O at 1.24 Å, and one H atom has moved 1.6 Å away from it.", "From its element at 0 K, whatever else that would form, it costs 1.10 eV less.", "H₂ and O₂ are taken as no richer than at 1000 K and 1 bar, and all else is at 0 K. With the Fermi level less than 2.36 eV below the conduction-band bottom its energy is below zero, so it would form until it had pushed the Fermi level back.", "By this method, the last hole at a charge of +2 is bound hardly more deeply, if at all, than one that traps itself in the perfect crystal, which gains 1.08 eV with its self-interaction avoided. So it may belong or pass to the host, and that charge may not be stable. Each charge's spin was chosen at a k-point that splits degenerate levels, and in PBEsol unless another came close there, so a higher one may be the true one. Only its likeliest places were calculated, so a lower one may have been missed. Only the nearest neighbours are listed, so longer bonds may be left out. HSE06 often makes so wide a gap too narrow, by a few tenths of an eV or, in the widest, by over 2 eV, so levels may lie further from one edge or both than is given, and one just inside the true gap may be missed. The edges' error also passes into the formation energies of charged states, and of those with a shallow or localised carrier.", "At one or more charges, the potentials at the distant atoms, on which the correction for the supercell's size is aligned, disagree among themselves. So that correction is unusually uncertain there, and the values that it's likeliest to spoil aren't given."], "on_the_method": {"known_error": "This sort of defect wasn't checked systematically, but donors' levels deeper than 0.1 eV were 0.4 eV from measured ones on average, and anion vacancies' 0.6 eV; formation energies were 0.5 eV off for Schottky and Frenkel pairs, nearly all in halides, and a like calculation of neutral oxygen vacancies was 0.8 eV off."}}, "run_times": {"this_property": ["Our DFT code, r²SCAN single point (32 atoms, 24 k-points): 28 s on 4 vCPUs (Intel Xeon).", "Our DFT code, HSE06 single point with band energies (32 atoms, 12 k-points, bands at 4 k-points): 2.2 min on 16 vCPUs (Intel Xeon).", "Our DFT code, r²SCAN single point with band energies (32 atoms, 56 k-points, bands at 4 k-points): 10 s on 16 vCPUs (Intel Xeon).", "Our DFT code, r²SCAN DFPT Γ-point phonons, permittivity and Born charges with their ground state (32 atoms, 24 k-points): 18 min on 16 vCPUs (Intel Xeon).", "pydefect, finite-size charge corrections, 20 runs: 2 to 5 s each on 4 vCPUs, summing to 61 s.", "Its runs, timed or not, include those on the perfect crystal, and any on an element, but not those behind its hull of competing phases."]}}